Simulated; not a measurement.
{"title": "A matched pair for the selective deposition of Al₂O₃: AlMe₂(OiPr), with no inhibitor, on Cu(111) and on Al₂O₃", "precursor": "AlMe₂(OiPr) [isopropoxodimethylaluminium]", "series": ["Selective deposition: each precursor, with no inhibitor, on two surfaces. The first is bare Cu(111), and the second is amorphous Al₂O₃ with 7.2 OH per nm²", "Selective deposition: AlMe₂(OiPr) [isopropoxodimethylaluminium], with no inhibitor, on two surfaces. The first is bare Cu(111), and the second is each member in turn"], "method": "Plane-wave PAW DFT, on periodic slabs. Learned potentials quenched any glass and proposed the poses and paths, and r²SCAN+rVV10 refined the lowest, so it gives the structures, bond lengths and charges. The other functionals' energies are single points on those structures, with hybrids only where the slab has a gap. A lower pose or path may exist, and only a few sorts of first reaction were searched.", "known_errors": "Such calculations failed our test of whether they predict a measured selectivity. A kinetic rule, which we fixed beforehand, turned their energies into a call of growth on one surface, on the other, or with no selectivity. It was right for 22 of 50 published cases (44%), where always saying “no selectivity” is right for 25. Of the 25 selective cases it got 6 and had 3 backwards, and it called 9 of the other 25 selective. Where all the functionals agreed it was right for 19 of 38. On 24 further cases it got 11, as does that same guess. This tests the slabs, the energies and that rule together, and says nothing of any one energy's accuracy. The simpler comparisons of rates that are given here weren't tested themselves, and neither they nor the methods' agreement should be read as a forecast of whether or where a film grows. Each surface is one small, ideal patch, which is taken to stay as it is. A rate is that of the most reactive site that was found, however scarce, so a face with few such sites can seem as reactive as one with many. Steps, grain boundaries, dirt, later reactions, the precursor's decomposition in the gas and the growth of nuclei are left out, so a ratio of first steps' rates isn't a film's selectivity. This method's transition states missed our check against measurements: r²SCAN+rVV10 put 18 of 19, mostly of small molecules on silicon and metals, lower against the gas than experiments do, and was off by 0.38 eV on average (76% of their mean size, or 3.7 decades in a rate at 250 °C), and rev-vdW-DF2 by 0.30 eV (59%). A second check judged r²SCAN+rVV10's mean errors by pass marks that we fixed beforehand. Its measurements are mostly of small molecules, and its desorptions mostly of weakly bound ones, near 200 K. The 55 free-energy barriers to desorption from metals were 22% off, mostly too high, which passes, but is no better than guessing one value for all (rev-vdW-DF2 was 30% off, mostly too low, and misses). Without Au and Ag r²SCAN+rVV10's error is 32%, which would miss. The 31 on bare oxides and graphite were 18% off, which passes (rev-vdW-DF2 was 29% off, and misses). The 20 prefactors of desorption were 1.5 decades off, mostly too high, which only just passes, but is no better than guessing one value for all. The 16 free-energy barriers to a first reaction on metals were 26% off, mostly too low, which misses (rev-vdW-DF2 was 26% off, mostly too low, and misses). The 14 free-energy barriers to a layer's decomposition on metals were 51% off, mostly too high, which misses, and is no better than guessing one value for all (rev-vdW-DF2 was 50% off, and misses). The worst was four times too high, in a perfect layer that left its fragments no free site, and 3 more layers gave no value. The 10 chances that a precursor reacts at a collision were 4.2 decades off, too high in 8, which misses, and is no better than guessing one value for all (rev-vdW-DF2 was 4.0 decades off, too high in 8, and misses). About half of those references are our estimates from the dose that saturates a face, whereas the calculation is for its best site. The 12 chances that H₂ or CH₄ reacts at a collision with a metal were 1.6 decades off, too high in 12, which passes (rev-vdW-DF2 was 1.0 decades off, too high in 10, and passes). The 43 full layers' densities were 27% off, which misses. On metals the outcome was right for 42 of 43 molecules that react on heating, and 18 of 27 that leave whole, which misses. Another 5 of its slowest cases hadn't ended. No rate was checked for a precursor of Mo, Ru or Hf, on a native oxide, or for any precursor on a layer. The Al₂O₃ slab isn't in its lowest form. The values here count from the slab as it was prepared, unless they say otherwise.", "definitions": "Energies are electronic ones, in eV, with no zero-point term. A binding energy, a top and a reaction energy count from the surface and the molecule apart, and are negative where they lie lower. A reaction's top is its highest saddle, or what stands in for one, and its products may lie higher still. Its barrier is that top above the whole molecule's bound state, as it's given. No barrier was searched between that state and the gas or a path's start, so the desorption barrier is taken as the binding's size. A reaction's values are those of the site where its path was followed, and its product may lie lower at another. A table of the fastest reaction's rates takes each method's own fastest at each temperature. A star marks what is bound to the surface, and ·H a molecule or ligand that has taken up a hydrogen.", "rates": {"about": "Rates are by transition-state theory, from each named method's energies on r²SCAN+rVV10's structures, with a value for each temperature. The spread is the range of the methods' logarithms. rev-vdW-DF2 and optB88-vdW are close kin, so their agreement shows little. Gases are ideal, with their translation, rigid rotation, symmetry number and spin. Calculated vibrations are r²SCAN+rVV10's harmonic ones, of the whole molecule and of the surface's light atoms that it engages. A small imaginary one counts as real, and any under 50 cm⁻¹ is raised to that. Estimated vibrations come from a rule of ours, which turns a gas's rigid motions into soft vibrations and is fitted to calculated ones, so their prefactors are only typical ones. On 919 calculated states, most of them outside that fit, it misses the free energy's thermal part by 12% on average (about 13-fold in a rate at 280 °C), and by far more with bulky ligands, so it's shifted to match a like calculated state where there is one. Every site is taken to cover 0.2 nm², to match the calculated one, to ignore its neighbours and to trap each molecule that strikes it while it's empty. Desorption follows from that by detailed balance. “At once” marks a constant over kT/h, about 10¹³ s⁻¹, where this theory fails and no spread is given. A reaction's rate is how fast an unreacted site is converted for good, if that were its only reaction. A product can fall back until its by-product leaves, or until a further step uses it up, which is assumed to take a second. Only the time that a site spends unreacted is counted, so a rate can exceed that step's. An H atom that splits off an arriving molecule on a metal is assumed not to return. The rate includes the wait for a molecule, so it can't exceed the collisions, and methods that all reach that limit may still differ on the barrier. Tunnelling, other conformers and a weakly bound molecule's free gliding are left out, so the spread isn't the whole error. These are single steps on an ideal face, and not rates of growth.", "celsius": [150, 250, 350], "pressures_Pa": {"precursor": 10}}, "surfaces": {"Cu(111)": {"is": "bare Cu(111)", "work_function_eV": {"r²SCAN+rVV10": 4.93}}, "Al₂O₃": {"is": "amorphous Al₂O₃ with 7.2 OH per nm²", "note": "This is one patch of 1.1 nm² of one glass, whose sites differ from each other and from other patches'.", "slab's_band_edges_from_the_vacuum_eV": {"r²SCAN+rVV10": {"highest_filled": -6.72, "lowest_empty": -2.14}, "HSE06-D3(BJ)": {"highest_filled": -7.6, "lowest_empty": -1.92}}}}, "precursor_on_the_clean_surfaces": {"Cu(111)": {"cell": "0.88 nm², 64 atoms before the gas, 4×4 k-points and 540 eV", "whole_molecule": {"held_by": "1 bond between its O and the face's Cu and 3 bonds between its Al and the face's Cu", "shortest_distances_Å": {"its O to the face's Cu": 2.02, "its Al to the face's Cu": 2.65}, "its_most_stretched_bond": "Al–O, by 6%", "bader_charge_of_the_bound_molecule_e": 0.03, "binding_energy_eV": {"r²SCAN+rVV10": -1.56, "rev-vdW-DF2": -1.14, "optB88-vdW": -1.29, "spread": "0.42 eV (27%)"}, "vibrations": "calculated", "desorption": {"log10_prefactor_per_second_at_250_C": 18.3, "log10_rate_constant_per_second": {"r²SCAN+rVV10": [0.4, 3.8, 6.1], "rev-vdW-DF2": [5.3, 7.8, 9.5], "optB88-vdW": [3.6, 6.4, 8.3], "spread": [4.9, 4.0, 3.4]}}}, "fastest_reaction_by_r²SCAN+rVV10_at_250_C": {"equation": "AlMe₂(OiPr) → C₅H₁₂AlO* + H*, by C–H scission", "doubts": ["Some of these results are doubtful; see the notes after them."], "sort": "scission of one of its C–H bonds", "lengths_at_its_top_Å": {"C–H, parting": 1.71}, "bader_charge_of_the_gas's_atoms_at_its_end_e": 0.25, "barrier_eV": {"r²SCAN+rVV10": 0.81, "rev-vdW-DF2": 0.79, "optB88-vdW": 0.86, "spread": "0.07 eV (9%)"}, "top_eV": {"r²SCAN+rVV10": -0.74, "rev-vdW-DF2": -0.35, "optB88-vdW": -0.43, "spread": "0.39 eV (53%)"}, "reaction_energy_eV": {"r²SCAN+rVV10": -0.97, "rev-vdW-DF2": -0.57, "optB88-vdW": -0.64, "spread": "0.40 eV (41%)"}, "vibrations": "calculated", "log10_prefactor_per_second_at_250_C": 12.8, "notes_on_the_results": {"doubts": ["By r²SCAN+rVV10 at 250 °C its H could return within a second, so its rate holds only if that H is carried off."]}}, "log10_rate_of_the_fastest_reaction_per_site_per_second": {"r²SCAN+rVV10": [4.3, 4.3, 4.3], "rev-vdW-DF2": [3.9, 3.1, 2.4], "optB88-vdW": [4.0, 3.7, 3.0], "spread": [0.4, 1.2, 1.9]}, "other_reactions": [{"equation": "AlMe₂(OiPr) → AlMe(OiPr)* + Me*", "r²SCAN+rVV10": {"top_eV": -1.24, "reaction_energy_eV": -1.48}, "notes_on_the_results": {"doubts": ["At 250 °C its product mostly falls back."]}}, {"equation": "AlMe₂(OiPr) → AlMe₂* + OiPr*", "r²SCAN+rVV10": {"top_eV": -0.79, "reaction_energy_eV": -0.96}, "notes_on_the_results": {"doubts": ["At 250 °C its product mostly falls back."]}}]}, "Al₂O₃": {"cell": "1.11 nm², 111 atoms before the gas, 1×1 k-points and 540 eV", "doubts": ["Some of these results are doubtful; see the notes after them."], "whole_molecule": {"held_by": "1 bond between its O and the face's Al and 1 bond between its Al and the face's O", "shortest_distances_Å": {"its O to the face's Al": 1.88, "its Al to the face's O": 1.89}, "its_most_stretched_bond": "Al–O, by 11%", "bader_charge_of_the_bound_molecule_e": 0.01, "binding_energy_eV": {"r²SCAN+rVV10": -2.67, "rev-vdW-DF2": -2.31, "optB88-vdW": -2.59, "HSE06-D3(BJ)": -2.67, "ωB97M-V": -2.74, "spread": "0.43 eV (16%)"}, "vibrations": "calculated", "desorption": {"log10_prefactor_per_second_at_250_C": 21.2, "log10_rate_constant_per_second": {"r²SCAN+rVV10": [-8.7, -3.0, 0.9], "rev-vdW-DF2": [-4.4, 0.5, 3.8], "optB88-vdW": [-7.8, -2.2, 1.5], "HSE06-D3(BJ)": [-8.7, -3.0, 0.9], "ωB97M-V": [-9.6, -3.7, 0.3], "spread": [5.2, 4.2, 3.5]}}}, "fastest_reaction_by_r²SCAN+rVV10_at_250_C": {"equation": "O–H* + AlMe₂(OiPr) → O–AlMe₂* + iPrOH", "doubts": ["Some of these results are doubtful; see the notes after them."], "sort": "exchange of its OiPr with the face's O–H", "lengths_at_its_top_Å": {"O–H, parting": 1.25, "H–O, forming": 1.18, "Al–O, forming": 1.83}, "barrier_eV": {"r²SCAN+rVV10": 0.25, "rev-vdW-DF2": 0.15, "optB88-vdW": 0.18, "HSE06-D3(BJ)": 0.25, "ωB97M-V": 0.41, "spread": "0.26 eV (104%)"}, "top_eV": {"r²SCAN+rVV10": -2.41, "rev-vdW-DF2": -2.15, "optB88-vdW": -2.41, "HSE06-D3(BJ)": -2.41, "ωB97M-V": -2.33, "spread": "0.26 eV (11%)"}, "reaction_energy_with_the_by_product_in_the_gas_eV": {"r²SCAN+rVV10": -1.79, "rev-vdW-DF2": -1.56, "optB88-vdW": -1.71, "HSE06-D3(BJ)": -1.85, "ωB97M-V": -1.8, "spread": "0.29 eV (16%)"}, "desorption_barrier_of_the_by_product_eV": {"r²SCAN+rVV10": 0.62, "rev-vdW-DF2": 0.61, "optB88-vdW": 0.71, "HSE06-D3(BJ)": 0.56, "ωB97M-V": 0.56, "spread": "0.15 eV (24%)"}, "vibrations": "calculated and estimated", "log10_prefactor_per_second_at_250_C": 13.7, "notes_on_the_results": {"doubts": ["A neighbouring proton served, and at the path's end its group hasn't got the reacting group's own in return.", "Its top has no imaginary vibration among the atoms that were moved, so it's very flat, or needs more of the face to move."]}}, "log10_rate_of_the_fastest_reaction_per_site_per_second": {"r²SCAN+rVV10": [4.4, 4.3, 4.3], "rev-vdW-DF2": [4.4, 4.3, 4.3], "optB88-vdW": [4.4, 4.3, 4.3], "HSE06-D3(BJ)": [4.4, 4.3, 4.3], "ωB97M-V": [4.4, 4.3, 4.3], "spread": [0.0, 0.0, 0.0]}, "other_reactions": [{"equation": "AlMe₂(OiPr) → AlC₅H₁₃O(H)*, with what it took from the face in brackets", "r²SCAN+rVV10": {"reaction_energy_eV": -2.57}, "notes_on_the_results": {"doubts": ["No barrier was found.", "At 250 °C its product mostly falls back."]}}, {"equation": "O–H* + AlMe₂(OiPr) → O–AlMe(OiPr)* + CH₄", "r²SCAN+rVV10": {"top_eV": -1.9, "reaction_energy_with_the_by_product_in_the_gas_eV": -3.25}}], "notes_on_the_results": {"doubts": ["One of the face's protons moved to, or well towards, another atom under the bound molecule. The binding includes that, and no barrier to it was searched for."]}}}, "comparison": {"about": "These are calculated steps on ideal slabs, and no forecast of whether or where a film grows, even where the methods agree. A rule that we built on such steps called 22 of 50 published cases of selective deposition rightly (44%), where always saying “no selectivity” gets 25. What follows comes from the same states as the rates above. The precursor's uptake is how often an empty site gains it for at least a second. Where the bound molecule stays that long, every collision is assumed to count, less any that a calculated saddle before that state turns back. Otherwise it's the collisions times the chance of its likeliest reaction that leaves its central atom there. It has a range where a product can fall back or carry that atom off, or where the whole molecule, if it ignored its neighbours, would fill most sites but leaves within a second, as the further step that uses that state up takes a second or no time. Where r²SCAN+rVV10 has a by-product leave within that second, its calculated exit is the further step, and gives no range.", "log10_of_the_precursor's_uptake_on_Cu(111)_over_that_on_Al₂O₃": {"r²SCAN+rVV10": [0.0, 0.0, 0.0], "rev-vdW-DF2": [-0.4, "-1.3 to -0.1", "-1.9 to -0.4"], "optB88-vdW": [-0.1, -0.6, "-1.3 to -0.2"], "spread": [0.4, 1.3, 1.9]}, "at_250_C": "By r²SCAN+rVV10, on Cu(111) the precursor is taken up by reacting (AlMe₂(OiPr) → C₅H₁₂AlO* + H*, by C–H scission), at about 10^4 s⁻¹. On Cu(111) that holds only if the H that it loses doesn't return. On Al₂O₃ the precursor binds by 2.7 eV and stays, and is assumed to be taken up at every collision, which is an upper limit, as any barrier on its way in is left out. Its calculated uptake is within tenfold on the two by r²SCAN+rVV10 and optB88-vdW, but left undecided between the two by rev-vdW-DF2. It's over 1 s⁻¹ on both by all 3 methods."}, "run_times": {"about": "Measured hours of all the calculations that this pair draws on, most of which other records share. A card is a GPU.", "programs": ["dft", "dft", "PET-MAD-S 1.6.0", "simple-dftd3 1.7"], "r²SCAN+rVV10": {"core_hours": 450.37}, "rev-vdW-DF2": {"core_hours": 50.93}, "optB88-vdW": {"core_hours": 52.24}, "HSE06-D3(BJ)": {"core_hours": 12.73, "card_hours": 0.01}, "ωB97M-V": {"core_hours": 25.31, "card_hours": 0.01}, "searches, and other runs": {"core_hours": 228.65, "card_hours": 0.1}}}